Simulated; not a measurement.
{"material": "amorphous Hf₃₉Zr₂₇La₂₆Al₈ oxynitride with 42% N", "family": "amorphous high-κ oxides", "design": {"base": "Hf", "second": "Al", "second_percent": 8, "third": "La", "third_percent": 26, "fourth": "Zr", "fourth_percent": 27, "nitrogen": 42}, "nominal_atomic_percent": {"Al": 3.18, "Hf": 15.52, "La": 10.35, "N": 25.28, "O": 34.91, "Zr": 10.75}, "method": "One cell of this glass, which learned potentials quenched from the melt and DFT then relaxed. One cell's values scatter about the glass's. Springs kept the hot anions from pairing. So fast a quench leaves more disorder than a real glass has, and the composition may really crystallise or unmix. VASP then calculated the cells in r²SCAN+rVV10 at one k-point, without spin. A cell counts as relaxed if no force is over 0.15 eV/Å. A learned potential proposes how the ions follow a strain or a field, and directions in which it slides are pinned. That can leave one cell's modulus a fifth too high. The moduli are Voigt's averages, an upper bound. Neighbours are counted within 1.32 times the cation's usual distance to its three nearest anions, and their means are over the cations. The mean bond length averages each kind of bond's median. The formation energy is from the elements' crystals and molecules, whose runs had their own cutoff and k-meshes, with no correction. The electrons' responses are plain r²SCAN's. The spectrum is of independent electrons on a finer mesh, with the empty bands raised by HSE06's shift. Tauc's line is fitted where α is 30,000 to 200,000 per cm, and no gap is given where it ends well below the cells' lowest transitions. The index is at 633 nm, from ε∞ in a finite field, with that spectrum's dispersion.", "check_against_measurements": {"summary": "Against measurements on dense films and bulk glasses of oxides and oxynitrides, this method's mean error, and its root-mean-square error in a change, were: density 1% low and 5% (45 cases); Young's modulus 18% low and 21% (29 cases); index 1% high and 3% (34 cases); dielectric constant κ 3% low and 37% (76 cases); Tauc gap 13% low and 23% (31 cases, and 1 with no value). Over amorphous materials of all sorts, they were 1% high and 2% for 50 bond lengths, and 1% high and 13% for 53 coordination numbers. No formation energy or thermal conductivity was compared.", "properties": {"density": {"bar": "met", "least_change_taken_as_resolved": "12%"}, "Young's modulus": {"bar": "missed, with an error in a change of 21% (23% among films), against a bar of 11% and 64% for predicting no change", "least_change_taken_as_resolved": "26%"}, "refractive index": {"bar": "missed, with an error in a change of 4.1% among films, against a bar of 3.5% and 19% for predicting no change", "least_change_taken_as_resolved": "7%"}, "dielectric constant κ": {"bar": "missed, with an error in a change of 37% (45% among films), against a bar of 15% and 90% for predicting no change", "least_change_taken_as_resolved": "57%"}, "Tauc gap": {"bar": "missed, with an error in a change of 23%, against a bar of 9% and 39% for predicting no change", "least_change_taken_as_resolved": "26%"}, "mean bond length": {"bar": "missed, with an error in a change of 2.7% among films, against a bar of 2% and 22% for predicting no change", "least_change_taken_as_resolved": "4%"}, "mean coordination number": {"bar": "missed, with an error in a change of 13% (15% among films), against a bar of 10% and 69% for predicting no change", "least_change_taken_as_resolved": "17%"}}}, "atoms_in_the_cell": {"Al": 3, "Hf": 16, "La": 11, "N": 26, "O": 36, "Zr": 11}, "density_g_per_cm3": 7.297, "youngs_modulus_gpa": 114.925, "mean_coordination": 5.805, "mean_bond_length_angstrom": 2.238, "formation_energy_ev_per_atom": -2.808, "bulk_modulus_gpa": 103.761, "shear_modulus_gpa": 43.684, "failures": [], "structure_from_the_learned_potential": {"cubic_cell_side_angstrom": 11.36, "positions_angstrom": {"Al": [[8.88, 9.385, 0.949], [8.311, 7.104, 10.125], [2.744, 7.872, 10.976]], "Hf": [[2.268, 10.265, 7.539], [6.238, 6.476, 4.65], [8.707, 1.232, 0.98], [8.74, 6.075, 1.747], [7.005, 4.544, 10.77], [0.145, 0.699, 11.131], [0.754, 6.833, 5.426], [11.084, 3.91, 6.876], [7.138, 9.474, 6.277], [2.819, 0.993, 9.959], [0.24, 6.084, 9.224], [3.301, 5.126, 4.129], [5.862, 1.524, 11.06], [9.198, 4.791, 4.523], [6.262, 3.788, 6.52], [5.938, 6.347, 8.238]], "La": [[5.386, 7.271, 1.277], [5.996, 9.5, 9.654], [3.085, 4.109, 0.062], [10.365, 9.387, 9.57], [0.617, 6.908, 1.824], [0.545, 3.327, 3.158], [8.797, 1.378, 5.171], [3.058, 1.225, 4.621], [6.026, 3.283, 2.797], [3.735, 8.782, 4.46], [0.402, 10.589, 2.739]], "N": [[1.314, 8.535, 6.808], [7.985, 2.675, 11.026], [4.586, 6.816, 3.404], [1.319, 5.356, 7.579], [10.004, 10.852, 0.607], [6.994, 4.064, 8.664], [9.013, 8.595, 5.909], [2.41, 3.622, 5.242], [9.825, 7.147, 8.913], [8.023, 6.679, 3.684], [10.448, 3.242, 4.977], [1.037, 11.174, 9.306], [4.327, 5.188, 7.584], [9.821, 7.866, 1.696], [1.722, 7.501, 9.517], [0.003, 8.293, 4.196], [0.948, 11.312, 6.408], [1.263, 2.504, 10.725], [10.334, 5.807, 6.002], [3.833, 2.275, 8.832], [6.918, 0.18, 0.781], [8.246, 8.84, 10.701], [4.072, 0.676, 0.17], [6.476, 6.527, 10.206], [10.029, 4.895, 2.625], [7.128, 5.792, 6.476]], "O": [[5.145, 1.208, 3.275], [8.855, 5.601, 11.074], [1.347, 5.78, 3.694], [10.482, 4.261, 8.915], [8.03, 1.507, 2.85], [1.048, 1.216, 3.515], [5.283, 4.585, 4.723], [5.365, 3.479, 0.205], [4.542, 7.875, 8.322], [1.619, 11.321, 0.82], [3.763, 10.942, 6.26], [1.082, 2.571, 7.584], [2.722, 10.448, 3.202], [6.519, 0.971, 9.287], [4.61, 2.438, 6.304], [7.586, 3.523, 4.81], [6.837, 5.245, 1.495], [3.817, 10.885, 8.852], [7.252, 8.059, 7.981], [10.579, 2.206, 1.097], [0.525, 5.26, 11.134], [8.045, 9.635, 2.519], [7.141, 10.853, 4.817], [1.925, 8.675, 1.035], [4.185, 8.937, 11.184], [5.086, 9.627, 2.394], [3.37, 6.377, 0.363], [10.056, 10.67, 4.399], [9.675, 2.283, 7.334], [10.081, 1.536, 9.776], [9.929, 10.635, 7.637], [6.261, 10.561, 7.605], [3.359, 3.996, 2.421], [7.038, 1.906, 6.958], [2.853, 6.774, 5.572], [5.816, 8.288, 5.44]], "Zr": [[10.972, 9.745, 5.988], [9.224, 8.481, 3.754], [10.818, 3.51, 10.797], [8.86, 6.913, 7.046], [2.862, 6.862, 7.722], [6.491, 11.094, 2.797], [5.048, 0.915, 7.648], [8.108, 2.32, 8.8], [2.95, 3.622, 7.249], [11.259, 0.944, 7.925], [3.43, 10.355, 1.232]]}}, "structure_relaxed_by_dft": {"cubic_cell_side_angstrom": 11.34, "positions_angstrom": {"Al": [[8.872, 9.355, 0.944], [8.298, 7.085, 10.104], [2.718, 7.885, 10.978]], "Hf": [[2.254, 10.25, 7.549], [6.241, 6.439, 4.639], [8.672, 1.224, 0.984], [8.735, 6.072, 1.731], [7.001, 4.536, 10.744], [0.119, 0.7, 11.094], [0.77, 6.82, 5.409], [11.144, 3.9, 6.822], [7.159, 9.446, 6.284], [2.795, 0.997, 9.975], [0.233, 6.088, 9.246], [3.296, 5.116, 4.166], [5.82, 1.542, 11.0], [9.202, 4.765, 4.495], [6.269, 3.748, 6.51], [5.916, 6.347, 8.218]], "La": [[5.363, 7.26, 1.275], [5.982, 9.463, 9.634], [3.056, 4.089, 0.079], [10.246, 9.419, 9.471], [0.649, 6.886, 1.828], [0.553, 3.315, 3.086], [8.798, 1.362, 5.15], [2.985, 1.204, 4.651], [5.969, 3.262, 2.798], [3.752, 8.79, 4.488], [0.403, 10.525, 2.676]], "N": [[1.329, 8.529, 6.773], [8.011, 2.686, 10.984], [4.58, 6.776, 3.403], [1.311, 5.386, 7.586], [9.97, 10.833, 0.597], [6.987, 4.035, 8.641], [9.045, 8.56, 5.906], [2.333, 3.63, 5.302], [9.803, 7.143, 8.902], [8.019, 6.655, 3.666], [10.455, 3.24, 4.932], [0.996, 11.144, 9.263], [4.289, 5.201, 7.624], [9.827, 7.87, 1.699], [1.694, 7.529, 9.52], [0.038, 8.286, 4.174], [0.967, 11.303, 6.375], [1.25, 2.522, 10.712], [10.338, 5.783, 5.98], [3.911, 2.275, 8.918], [6.863, 0.225, 0.79], [8.201, 8.812, 10.696], [4.057, 0.704, 0.2], [6.462, 6.528, 10.188], [10.013, 4.871, 2.589], [7.115, 5.77, 6.476]], "O": [[5.105, 1.191, 3.306], [8.854, 5.578, 11.036], [1.356, 5.771, 3.692], [10.492, 4.26, 8.891], [7.991, 1.501, 2.859], [1.006, 1.196, 3.466], [5.249, 4.557, 4.757], [5.359, 3.484, 0.206], [4.535, 7.896, 8.283], [1.638, 11.276, 0.734], [3.762, 10.923, 6.264], [1.125, 2.569, 7.644], [2.713, 10.439, 3.22], [6.547, 0.927, 9.27], [4.585, 2.441, 6.345], [7.575, 3.526, 4.801], [6.834, 5.226, 1.492], [3.794, 10.882, 8.86], [7.273, 8.051, 7.964], [10.548, 2.185, 1.087], [0.504, 5.248, 11.149], [7.997, 9.599, 2.479], [7.167, 10.803, 4.811], [1.933, 8.673, 1.086], [4.158, 8.945, 11.166], [5.083, 9.595, 2.418], [3.336, 6.377, 0.37], [10.026, 10.642, 4.329], [9.694, 2.333, 7.281], [10.068, 1.528, 9.72], [9.86, 10.702, 7.517], [6.236, 10.518, 7.594], [3.338, 3.956, 2.464], [7.039, 1.876, 6.938], [2.866, 6.749, 5.564], [5.847, 8.252, 5.43]], "Zr": [[10.977, 9.738, 5.919], [9.215, 8.48, 3.735], [10.746, 3.524, 10.779], [8.865, 6.869, 7.028], [2.838, 6.875, 7.727], [6.486, 11.077, 2.812], [5.054, 0.892, 7.656], [8.122, 2.302, 8.768], [2.97, 3.606, 7.294], [11.233, 0.963, 7.875], [3.448, 10.364, 1.255]]}}, "run_times": ["melt and quench on the learned potential PET-MAD-S 1.6 (with VASP's single points, to correct its pressure), 6 runs (98 to 103 atoms): 4,350 to 6,603 s each on 4 vCPUs (Intel Xeon).", "r²SCAN+rVV10 relaxation in VASP, 6 runs (98 to 103 atoms): 474 to 2,722 s each on 16 vCPUs (AMD EPYC, Intel Xeon).", "r²SCAN response to a field in VASP, 4 runs (98 to 103 atoms): 1,907 to 5,907 s each on 16 vCPUs (AMD EPYC, Intel Xeon).", "r²SCAN+rVV10 force constants in VASP, 4 runs (98 to 103 atoms): 946 to 1,262 s each on 16 vCPUs (AMD EPYC).", "r²SCAN+rVV10 elastic constants in VASP, 6 runs (98 to 103 atoms): 1,234 to 2,024 s each on 16 vCPUs (AMD EPYC, Intel Xeon).", "HSE06 levels in VASP, 4 runs (98 to 103 atoms): 309 to 565 s each on 16 vCPUs (AMD EPYC, Intel Xeon).", "r²SCAN optical spectrum in VASP, 4 runs (98 to 103 atoms): 850 to 1,733 s each on 16 vCPUs (AMD EPYC)."]}